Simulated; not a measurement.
{"formula": "K2CaPaSe4", "space_group": "P2/m", "property": "effective masses", "method": {"name": "r²SCAN+rVV10 without spin–orbit coupling or phonons, as the bare bands' conductivity masses, averaged over each edge's carriers at 300 K", "program": "The DFT code and BoltzTraP2 26.3.1"}, "notes": ["A carrier's mass is the harmonic mean over directions.", "The distance to the next band is the least at one k-point, among the states within 0.1 eV of the edge.", "The moments are held in their order, which a real crystal may have lost at 300 K. Another order, even of nearly the same energy, can halve or double a heavy mass.", "Values are capped at 50 mₑ. A heavier mass is only rough, and the interpolation's noise can make it far too light.", "In reality an actinide's 5f bands are much changed by spin–orbit coupling and by correlation, which are left out, so the figures for any edge that is made of them are only a rough guide.", "The remaining notes are on the crystal's structure and ground state.", "Few compounds of Pa have been made, so a missing competing phase is likelier than usual.", "A partly filled 5f shell has several states in r²SCAN, and a calculation can end in one that is up to 0.1 eV per atom above the lowest, with another gap and another ranking of the magnetic orders.", "r²SCAN puts the filled 5f levels of protactinium too high and the empty ones too low, so the real gap may be much wider than r²SCAN's.", "With spin–orbit coupling a gap in r²SCAN+rVV10 is usually too narrow, so it needn't be nearer the real one than the gap without.", "r²SCAN+rVV10 can choose the wrong magnetic order, or give one to a crystal that really has none."], "caution": "Some of these results are doubtful; see the notes after them.", "structure": {"cell": {"a": 7.356, "b": 4.294, "c": 7.917, "beta": 108.06}, "sites": [["K", "1a", 0, 0, 0], ["K", "1e", 0.5, 0.5, 0], ["Ca", "1f", 0, 0.5, 0.5], ["Pa", "1g", 0.5, 0, 0.5], ["Se", "2m", 0.2482, 0, 0.7087], ["Se", "2n", 0.2715, 0.5, 0.2897]], "relaxed_in": "r²SCAN+rVV10", "starting_structure": "a calculated one from the Alexandria database"}, "values": {"electron_mass_mₑ": 5.8, "electron_masses_by_direction_mₑ": {"along b": 2.7, "at 19° from [101]": 9.5, "at 14° from [10−1]": 30}, "electron_density_of_states_mass_mₑ": 5.8, "effective_density_of_conduction_states_at_300_K_per_cm3": 3.5e+20, "distance_to_the_next_conduction_band_of_its_spin_eV": 0.12, "hole_mass_mₑ": "over 50", "hole_masses_by_direction_mₑ": {"along b": "over 50", "at 3° from c": "over 50", "at 3° from the normal to the bc plane": "over 50"}, "hole_density_of_states_mass_mₑ": 24, "effective_density_of_valence_states_at_300_K_per_cm3": 3e+21, "distance_to_the_next_valence_band_of_its_spin_eV": 1.56}, "ground_state": {"method": "r²SCAN+rVV10", "program": "dft", "energy_above_hull_meV_per_atom": 3, "magnetic_order": "antiferromagnetic"}, "notes_on_the_results": {"notes": ["Holes: 340 mₑ along b, 630 at 3° from c and 2200 at 3° from the normal to the bc plane, with a harmonic mean of 600. Their density-of-states mass, with all bands and valleys, is 24.2 mₑ. At the edge's own wavevector, the next band of its spin lies 1.77 eV lower. Among the states within 0.1 eV of the edge, that vertical distance falls to about 1.56 eV.", "The gap of these bands, 0.82 eV, is well under HSE06's, 2.21, so their edges may be other states than the real ones, or have other shapes.", "The magnetic cell is twice as large as the crystal's primitive cell. That folds the bands, so the next band can be the same one, brought from another wavevector.", "The remaining notes are on the crystal's structure and ground state.", "The ground state's moments on protactinium are the spins alone, without the orbital moments that spin–orbit coupling brings. The real moments on protactinium, and their order, may be quite different, or they may vanish."], "on_the_method": {"known_error": "We have no test on magnets or on bands as narrow as its electrons' and holes', whose masses depend strongly on the functional, and whose real carriers often hop as small polarons."}}, "run_times": {"this_property": ["r²SCAN+rVV10 single point with band energies, 5 runs (16 atoms, 90 k-points, spin-polarised): from 65 s (bands at 40 k-points) to 3.3 min (bands at 272 k-points) on 16 vCPUs, summing to 9.2 min.", "BoltzTraP2, band interpolation and Boltzmann transport (16 atoms, 14 bands, 363 irreducible k-points): 4 s on 4 vCPUs (Intel Xeon).", "Together these used 2.5 vCPU-hours."]}}